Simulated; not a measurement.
{"formula": "AgPbBr4", "space_group": "P2_1/c", "property": "plasma frequency and Fermi velocity", "method": {"name": "r²SCAN+rVV10", "program": "The DFT code and BoltzTraP2 26.3.1", "known_error": "In our tests on 28 metals, its plasma frequencies missed the measured ones by 13% in the median and were mostly too high, most of all in the magnets Fe and FeSn, at 1.7 and 2.6 times the measured."}, "notes": ["BoltzTraP2 interpolated the bands from 162 irreducible k-points. The sums over the Fermi surface are at 300 K, without spin–orbit coupling. The plasma frequency is Drude's, unscreened. All electrons are taken to have one mean free path λ, which isn't calculated. Correlations that make electrons heavier are left out."], "caution": "The crystal's structure or ground state is in some doubt; see the notes after the results.", "values": {"plasma_frequency_eV": 1.72, "rms_fermi_velocity_1e5_m_per_s": 2.23, "resistivity_times_mean_free_path_1e-16_ohm_m2": 40.1, "lowest_plasma_frequency_eV": 1.06, "highest_plasma_frequency_eV": 2.1, "resistivity_times_mean_free_path_along_best_axis_1e-16_ohm_m2": 28.6, "resistivity_times_mean_free_path_along_worst_axis_1e-16_ohm_m2": 80.0}, "structure": {"cell": {"a": 7.86, "b": 6.932, "c": 7.536, "beta": 113.74}, "sites": [["Ag", "2a", 0, 0, 0], ["Pb", "2d", 0.5, 0, 0.5], ["Br", "4e", 0.1179, 0.1786, 0.3374], ["Br", "4e", 0.3463, 0.6445, 0.5925]], "relaxed_in": "r²SCAN+rVV10", "starting_structure": "a calculated one from the Alexandria database"}, "ground_state": {"method": "r²SCAN+rVV10", "program": "dft", "energy_above_hull_meV_per_atom": 66, "magnetic_order": "none"}, "notes_on_the_results": {"notes": ["The plasma frequency is 2.10 eV along b, 1.84 at 18° from a and 1.06 at 18° from the normal to the ab plane, with a root mean square of 1.72. On their own k-mesh, these sums have 0.72 states per eV and atom at the Fermi level.", "The resistivity times λ is 28.6 × 10⁻¹⁶ Ω m² along b, 36.6 at 16° from a and 80.0 at 16° from the normal to the ab plane, with a harmonic mean of 40.1.", "The remaining notes are on the crystal's structure and ground state.", "The crystal's relaxation moved far from the starting structure.", "In our runs, under 1% of the halogen-rich crystals that began from a measured structure were metals without moments. So the real crystal may distort, split its valences or take moments, and have a gap, though HSE06 seldom opened one in such a metal's own structure."]}, "run_times": {"this_property": ["r²SCAN+rVV10 single point with band energies, 3 runs (12 atoms, 120 k-points): from 19 s (bands at 70 k-points) to 32 s (bands at 320 k-points) on 16 vCPUs (Intel Xeon), summing to 82 s.", "BoltzTraP2, band interpolation and Boltzmann transport, 2 runs (12 atoms, 4 bands): 3 s (162 irreducible k-points) and 5 s (70 irreducible k-points) on 4 vCPUs (AMD EPYC).", "Together these used 22 vCPU-minutes."]}}